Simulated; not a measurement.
{"formula": "Mg2RuIrP2", "space_group": "Ibam", "property": "Mössbauer parameters", "of": {"nucleus": "99Ru"}, "method": {"name": "r²SCAN", "program": "dft", "known_error": "In our tests its isomer shifts missed 11 measured ones by 0.06 mm/s on average, of a range of 1.9."}, "notes": ["The parameters are for atoms at rest. Velocities are for the γ ray of 89.4 keV. The coupling is eQVzz, for the excited level's tabulated quadrupole moment Q of +231 mb (Stone, IAEA, INDC(NDS)-0833, 2021).", "The isomer shift is against Ru metal, from the density at the nucleus by a straight line that is fitted to the measured shifts of 11 sites. Four of those are complex ions, which we calculated in salts of our own choice. We haven't compared this nucleus's calculated couplings with measured ones.", "Spin–orbit coupling is left out, which can move the gradients at and beside Ir. In our tests it moved some heavy elements' by next to nothing, and Bi's in Bi₂Se₃ by over half."], "values": {"sites": {"Ru": {"isomer_shift_mm_per_s": -0.43, "quadrupole_coupling_mm_per_s": 0.18, "Vzz_1e21_V_per_m2": 2.38, "asymmetry": 0.72, "Vzz_axis": "along a"}}}, "structure": {"cell": {"a": 5.654, "b": 11.795, "c": 5.648}, "sites": [["Mg", "8j", 0.2458, 0.3343, 0], ["Ru", "4a", 0, 0, 0.25], ["Ir", "4b", 0.5, 0, 0.25], ["P", "8j", 0.2386, 0.1142, 0]], "relaxed_in": "r²SCAN", "starting_structure": "a calculated one from the Alexandria database"}, "ground_state": {"method": "r²SCAN", "program": "dft", "energy_above_hull_meV_per_atom": 111, "magnetic_order": "none"}, "notes_on_the_results": {"notes": ["By Löwdin's projections, Ru's d orbitals hold 7.68 electrons, and dxy + dx²−y² − (dxz + dyz)/2 − dz² is +0.09, with z along the axis of Vzz. These counts move charge from anions to cations, so they compare only between sites with like neighbours, and to about 0.03 electron. A positive imbalance makes Vzz more positive, but uneven p orbitals, which aren't counted, often outweigh it."]}, "run_times": {"this_property": ["r²SCAN single point with electric field gradients, 2 runs (12 atoms): 10 s (1,024 k-points) and 10 s (600 k-points) on 16 vCPUs (AMD EPYC).", "r²SCAN single point (12 atoms, 600 k-points): 10 s on 16 vCPUs (AMD EPYC).", "Together these used 8.0 vCPU-minutes."]}}